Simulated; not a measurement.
{"formula": "Ta7S12", "space_group": "C2/m", "property": "band gap", "method": {"name": "HSE06, without phonons or spin–orbit coupling", "program": "dft", "known_error": "In our tests HSE06 left no gap in two magnets that are measured to have one of about 1 eV or more."}, "notes": ["The calculation keeps the crystal's symmetry, so it could miss a gap that needs orbitals or charges to order, or atoms to pair.", "Spin–orbit coupling, which is left out, can open a gap in a partly filled 4d or 5d shell.", "An atomic sphere holds only a third to three quarters of a 4d or 5d ion's spin.", "The remaining notes are on the crystal's structure and ground state.", "The magnetic orders were compared without spin–orbit coupling, which is strong on Ta, and can change which is lowest.", "r²SCAN+rVV10 can give a metal moments that are too large, or that the real one lacks, and can choose the wrong order."], "caution": "The crystal's structure or ground state is in some doubt; see the notes after the results.", "structure": {"cell": {"a": 5.731, "b": 9.923, "c": 12.541, "beta": 98.79}, "sites": [["Ta", "2a", 0, 0, 0], ["Ta", "4i", 0.0849, 0, 0.254], ["Ta", "8j", 0.0842, 0.3333, 0.252], ["S", "4i", 0.2085, 0, 0.6225], ["S", "4i", 0.2928, 0, 0.8767], ["S", "8j", 0.2082, 0.167, 0.1233], ["S", "8j", 0.2063, 0.3326, 0.6226]], "relaxed_in": "r²SCAN+rVV10", "starting_structure": "a calculated one from the Materials Project"}, "values": {"band_gap_eV": 0.0, "sizes_of_the_largest_moments_within_atomic_spheres_μB": {"Ta": 0.47}}, "ground_state": {"method": "r²SCAN+rVV10", "program": "dft", "energy_above_hull_meV_per_atom": 17, "band_gap_eV": 0.0, "band_gap_with_spin_orbit_eV": 0.0, "magnetic_order": "antiferromagnetic", "kind_of_order_is_decided_in_this_method": false}, "notes_on_the_results": {"notes": ["The remaining notes are on the crystal's structure and ground state.", "The magnetic order is undecided, since the lowest states are too close to rank with confidence."]}, "run_times": {"this_property": ["HSE06 single point with band energies, 2 runs (38 atoms, 25 k-points, bands at 5 k-points, spin-polarised): 16 to 21 min each on 32 vCPUs (AMD EPYC).", "PBEsol+U single point, 3 runs (38 atoms, 9 k-points, spin-polarised): 13 to 36 s each on 4 vCPUs, summing to 65 s.", "PBEsol+U single point, 2 runs (38 atoms, 9 k-points, spin-polarised): 3 s each on one H100 GPU.", "PBEsol+U search for the lowest filling of the orbitals (38 atoms, 9 k-points, spin-polarised, light settings): 4 s on one H100 GPU.", "Together these used 19 vCPU-hours and 10 s of an H100."]}}